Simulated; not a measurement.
{"formula": "Mn3Si", "space_group": "Pmmn", "property": "surface energy and work function", "of": {"face": "(0 1 0)", "termination": "half a plane of Mn, with MnSi at 1.30 Å beneath it as cut"}, "method": {"name": "r²SCAN on a slab", "program": "dft", "known_error": "In our r²SCAN tests on four faces of Fe and Ni, work functions were 0.25 to 1.0 eV too low, and Fe's mean surface energy matched measurement; other magnets' are untested."}, "notes": ["The slab was started in the crystal's magnetic order, and no other was tried at the face.", "The surface stress is rough: in our test on one face of a metal, it went from 0.8 to 1.9 N/m with the mesh and the thickness.", "The moments are sizes, for each element's outermost atoms, however deep those lie. Each is within a sphere whose radius is about 0.4 of its atom's shortest bond, so a change in that bond at the face changes the value by that alone.", "The cut leaves half of one plane on each side, and a face that ends in a whole plane can have very different values.", "The cut breaks 31.2 Mn–Mn (2.54 to 2.63 Å) and 31.2 Mn–Si (2.53 to 2.61 Å) bonds per nm², for the two new faces together.", "The slab is bare and stoichiometric. A learned potential (PET-OMat) chose its cut and starting positions, from which r²SCAN relaxed it. A reconstruction may have been missed, and no other thickness was tried.", "The remaining notes are on the crystal's structure and ground state.", "r²SCAN can give a metal moments that are too large, or that the real one lacks, and can choose the wrong order.", "r²SCAN's large moments on Mn made several metals' volumes over 5% too large in our tests."], "caution": "The crystal's structure or ground state is in some doubt; see the notes after the results.", "structure": {"origin_choice": 2, "cell": {"a": 4.318, "b": 5.18, "c": 4.457}, "sites": [["Mn", "2a", 0.25, 0.25, 0.1704], ["Mn", "4e", 0.25, -0.0031, 0.6818], ["Si", "2b", 0.25, 0.75, 0.1915]], "relaxed_in": "r²SCAN", "starting_structure": "a calculated one from the Alexandria database", "slab": {"atoms": 32, "thickness_A": 10.4, "surface_cell": {"a": 4.32, "b": 8.91, "gamma": 90.0}}}, "values": {"surface_energy_J_per_m2": 1.88, "work_function_eV": 3.93, "tensile_surface_stress_averaged_over_directions_N_per_m": 1.1, "outer_atoms_move_out_from_slab_middle_A": {"Mn": 0.07}, "moment_within_spheres_of_topmost_atoms_μB": {"Mn": 3.93}, "their_moment_within_spheres_in_the_crystal_μB": {"Mn": 2.76}}, "ground_state": {"method": "r²SCAN", "program": "dft", "energy_above_hull_meV_per_atom": 53, "magnetic_order": "ferrimagnetic"}, "notes_on_the_results": {"notes": ["Another cut of this face gives 1.81 J/m², as the mean of its two sides.", "Another cut of this face gives 1.82 J/m².", "The remaining notes are on the crystal's structure and ground state.", "The crystal lies 53 meV per atom above another structure of this formula, one from our own calculations in space group I4/mmm."]}, "run_times": {"this_property": ["The learned potential PET-OMat, first guess at the structure, which DFT may not use (8 atoms): 10 s on 4 vCPUs (AMD EPYC).", "The learned potential PET-OMat, screening and relaxations of candidate slabs, 3 runs (at most 96 atoms): from 33 s (1 face) to 2.6 min (13 faces) on 16 vCPUs, summing to 3.9 min.", "r²SCAN relaxation in a fixed cell, 6 runs (spin-polarised, cell with vacuum): from 34 s (24 atoms, 63 k-points, 4 steps) to 2.2 min (32 atoms, 45 k-points, 7 steps) on 16 vCPUs (Intel Xeon), summing to 7.6 min.", "r²SCAN single point, 10 runs (spin-polarised): from 26 s (8 atoms, 2,288 k-points) to 1.7 min (24 atoms, 143 k-points, cell with vacuum) on 16 vCPUs (Intel Xeon), summing to 11 min.", "Together these used 5.9 vCPU-hours.", "These runs were for 6 cuts of its faces together."]}}